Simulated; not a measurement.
{"formula": "Pt5InSb", "space_group": "P4/mmm", "property": "electric field gradients and quadrupole couplings", "method": {"name": "r²SCAN", "program": "dft", "known_error": "These runs use's own PAW data, which differ from the ground state's."}, "notes": ["The gradients are for atoms at rest. Vzz is the tensor's principal value of largest size. A coupling is the size of eQVzz/h, for the isotope's tabulated quadrupole moment Q (Stone, IAEA, INDC(NDS)-0833, 2021). A site's number counts its element's sites in the structure's order.", "Spin–orbit coupling is left out, which can move the gradients at and beside Pt, In and Sb. In our tests it moved some heavy elements' by next to nothing, and Bi's in Bi₂Se₃ by over half."], "caution": "Some of these results are doubtful; see the notes after them.", "values": {"sites": {"Pt1": {"Vzz_1e21_V_per_m2": -8.81, "asymmetry": 0.0, "Vzz_axis": "along c"}, "Pt2": {"Vzz_1e21_V_per_m2": 13.6, "asymmetry": 0.26, "Vzz_axis": "along c"}, "In": {"Vzz_1e21_V_per_m2": -1.08, "asymmetry": 0.0, "isotope": "115In", "quadrupole_coupling_size_MHz": 20.2, "highest_NQR_line_MHz": 3.36}, "Sb": {"Vzz_1e21_V_per_m2": -1.67, "asymmetry": 0.0, "isotope": "121Sb", "quadrupole_coupling_size_MHz": 21.9, "highest_NQR_line_MHz": 6.58}}}, "structure": {"cell": {"a": 4.032, "c": 7.534}, "sites": [["Pt", "1a", 0, 0, 0], ["Pt", "4i", 0, 0.5, 0.2654], ["In", "1c", 0.5, 0.5, 0], ["Sb", "1b", 0, 0, 0.5]], "relaxed_in": "r²SCAN", "starting_structure": "a calculated one from the Open Quantum Materials Database"}, "ground_state": {"method": "r²SCAN", "program": "dft", "energy_above_hull_meV_per_atom": 0, "magnetic_order": "none"}, "notes_on_the_results": {"notes": ["By Löwdin's projections in the DFT code, Pt1's d orbitals hold 9.09 electrons, and dxy + dx²−y² − (dxz + dyz)/2 − dz² is +0.01, with z along the axis of Vzz; Pt2's d orbitals hold 9.10 electrons, and dxy + dx²−y² − (dxz + dyz)/2 − dz² is −0.01, with z along the axis of Vzz. These counts move charge from anions to cations, so they compare only between sites with like neighbours, and to about 0.03 electron. A positive imbalance makes Vzz more positive, but uneven p orbitals, which aren't counted, often outweigh it.", "The gradient at Pt1 and Pt2 is what is left of large parts that cancel.", "At In and Sb, a coarser mesh of k-points may change the gradient by up to a quarter, or by 0.04 × 10²¹ V/m² where it is small.", "We haven't compared a gradient at Pt1 and Pt2 with measurement, so the known error doesn't cover it."]}, "run_times": {"this_property": ["r²SCAN single point with electric field gradients (7 atoms, 3,150 k-points): 35 s on 4 vCPUs (Intel Xeon).", "r²SCAN single point with electric field gradients on a coarser k-mesh as a check (7 atoms, 1,452 k-points): 55 s on 4 vCPUs (Intel Xeon).", "r²SCAN single point (7 atoms, 720 k-points): 20 s on 4 vCPUs (AMD EPYC).", "Together these used 7.3 vCPU-minutes."]}}